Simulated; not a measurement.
{"formula": "La2Ni4GaSb3", "space_group": "P-4m2", "property": "electric field gradients and quadrupole couplings", "method": {"name": "r²SCAN", "program": "our DFT code", "known_error": "In our tests on 74 crystals, 83 quadrupole couplings of various elements lay typically 10% from the measured ones, and within 25% four times in five, though small ones can be far off."}, "notes": ["The gradients are for atoms at rest. Vzz is the tensor's principal value of largest size. A coupling is the size of eQVzz/h, for the isotope's tabulated quadrupole moment Q (Stone, IAEA, INDC(NDS)-0833, 2021). A site's number counts its element's sites in the structure's order.", "Spin–orbit coupling is left out, which can move the gradients at and beside Sb. In our tests it moved some heavy elements' by next to nothing, and Bi's in Bi₂Se₃ by over half."], "caution": "Some of these results are doubtful; see the notes after them.", "values": {"sites": {"La": {"Vzz_1e21_V_per_m2": -3.47, "asymmetry": 0.72, "isotope": "139La", "quadrupole_coupling_size_MHz": 17.3, "highest_NQR_line_MHz": 3.5}, "Ni1": {"Vzz_1e21_V_per_m2": 0.49, "asymmetry": 0.0, "isotope": "61Ni", "quadrupole_coupling_size_MHz": 1.91, "highest_NQR_line_MHz": 0.957}, "Ni2": {"Vzz_1e21_V_per_m2": -0.34, "asymmetry": 0.0, "isotope": "61Ni", "quadrupole_coupling_size_MHz": 1.35, "highest_NQR_line_MHz": 0.674}, "Ni3": {"Vzz_1e21_V_per_m2": -1.54, "asymmetry": 0.06, "isotope": "61Ni", "quadrupole_coupling_size_MHz": 6.05, "highest_NQR_line_MHz": 3.03}, "Ga": {"Vzz_1e21_V_per_m2": -7.08, "asymmetry": 0.0, "isotope": "69Ga", "quadrupole_coupling_size_MHz": 29.3, "highest_NQR_line_MHz": 14.6}, "Sb1": {"Vzz_1e21_V_per_m2": -15.2, "asymmetry": 0.0, "Vzz_axis": "along c", "isotope": "121Sb", "quadrupole_coupling_size_MHz": 199, "highest_NQR_line_MHz": 59.7}, "Sb2": {"Vzz_1e21_V_per_m2": 3.85, "asymmetry": 0.5, "Vzz_axis": "along c (towards a neighbouring Ni)", "isotope": "121Sb", "quadrupole_coupling_size_MHz": 50.6, "highest_NQR_line_MHz": 14.5}}}, "structure": {"cell": {"a": 4.368, "c": 10.149}, "sites": [["La", "2g", 0, 0.5, 0.2477], ["Ni", "1a", 0, 0, 0], ["Ni", "1b", 0.5, 0.5, 0], ["Ni", "2g", 0, 0.5, 0.6204], ["Ga", "1c", 0.5, 0.5, 0.5], ["Sb", "1d", 0, 0, 0.5], ["Sb", "2g", 0, 0.5, 0.8705]], "relaxed_in": "r²SCAN", "starting_structure": "a calculated one from the Alexandria database"}, "ground_state": {"method": "r²SCAN", "program": "our DFT code", "energy_above_hull_meV_per_atom": 26, "magnetic_order": "none"}, "notes_on_the_results": {"notes": ["By Löwdin's projections, Sb1's p orbital along the axis of Vzz holds 1.29 electrons, and the two across it 1.11 each on average; Sb2's p orbital along the axis of Vzz holds 1.23 electrons, and the two across it 1.26 each on average. These counts move charge from anions to cations, so they compare only between sites with like neighbours, and to about 0.03 electron. In our tests an imbalance of under 0.2 electron followed the gradient poorly.", "The gradient at Ni1, Ni2 and Ni3 is less sure than the known error says. In our repeats of gradients over 0.3 × 10²¹ V/m² that passed our other checks, our DFT code's and VASP's sizes differed by over a quarter at 17 of 48 sites of Ni and 12 of 44 of Ir, against 4% of all others.", "At La, Ni1, Ni2, Ni3 and Ga, a coarser mesh of k-points may change the gradient by up to a quarter, or by 0.04 × 10²¹ V/m² where it is small."]}, "run_times": {"this_property": ["Our DFT code, r²SCAN single point with electric field gradients (10 atoms, 2,028 k-points): 41 s on 16 vCPUs (AMD EPYC).", "Our DFT code, r²SCAN single point with electric field gradients (10 atoms, 968 k-points): 83 s on 4 vCPUs (AMD EPYC).", "Our DFT code, r²SCAN single point (10 atoms, 486 k-points): 59 s on 4 vCPUs (AMD EPYC).", "Together these used 20 vCPU-minutes."]}}